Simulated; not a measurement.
{"formula": "Sr3SiO5", "space_group": "P4/ncc", "property": "surface energy and band edges", "of": {"face": "(1 0 0)", "termination": "Sr, with O at 0.21 Å beneath it as cut"}, "method": {"name": "r²SCAN on a slab, with HSE06 for the band edges that are marked so", "program": "dft", "known_error": "In our tests on ten faces, ionisation energies were on average 0.4 eV off in HSE06 and 0.8 in r²SCAN, and up to 1.1 and 1.7 too low (MgO), and seven faces' affinities 0.3 and 0.4 eV off on average, and up to 0.9 and 1.2; the surface energy is untested."}, "notes": ["The slab is bare and stoichiometric. A learned potential (PET-OMat) chose its cut and starting positions, from which r²SCAN relaxed it, with its middle held. A reconstruction may have been missed.", "The remaining notes are on the crystal's structure and ground state.", "The gap in r²SCAN is typically 20 to 30% too narrow, by our tests."], "caution": "The crystal's structure or ground state is in some doubt; see the notes after the results.", "structure": {"origin_choice": 2, "cell": {"a": 6.956, "c": 10.788}, "sites": [["Sr", "4c", 0.25, 0.25, 0.0088], ["Sr", "8f", 0.0614, 0.9386, 0.25], ["Si", "4b", 0.75, 0.25, 0], ["O", "4c", 0.25, 0.25, 0.2798], ["O", "16g", 0.0911, 0.6521, 0.4079]], "relaxed_in": "r²SCAN", "starting_structure": "a measured one from the Crystallography Open Database", "slab": {"atoms": 108, "thickness_A": 20.9, "surface_cell": {"a": 6.96, "b": 10.79, "gamma": 90.0}}}, "values": {"surface_energy_J_per_m2": 1.01, "ionisation_energy_eV": 3.72, "electron_affinity_eV": -0.93, "ionisation_energy_hse06_eV": 4.41, "electron_affinity_hse06_eV": -1.14, "tensile_surface_stress_averaged_over_directions_N_per_m": 0.2, "outer_atoms_move_out_from_slab_middle_A": {"Sr": -0.11}}, "ground_state": {"method": "r²SCAN", "program": "dft", "energy_above_hull_meV_per_atom": 6, "magnetic_order": "none"}, "notes_on_the_results": {"notes": ["The slab's lowest empty level lies 1.5 eV below the crystal's conduction band. It isn't counted as a state of the face, since it is bound by under 0.7 eV, if at all, and so probably spreads into the vacuum.", "The cut breaks 21.3 Sr–O (2.50 to 2.63 Å) bonds per nm², besides 5.3 Sr–O (3.20 Å) contacts, for the two new faces together.", "The remaining notes are on the crystal's structure and ground state.", "Learned potentials relaxed some other structures of this formula and put them higher, and DFT didn't calculate them, so one may still be lower."]}, "run_times": {"this_property": ["The learned potential PET-OMat, first guess at the structure, which DFT may not use (36 atoms): 7 s on 4 vCPUs (AMD EPYC).", "The learned potential PET-OMat, screening and relaxations of candidate slabs, 4 runs: from 78 s (at most 128 atoms, 1 face) to 11 min (at most 200 atoms, 6 faces) on 16 vCPUs (Intel Xeon), summing to 22 min.", "r²SCAN relaxation in a fixed cell, 6 runs (cell with vacuum): from 95 s (36 atoms, 9 k-points, 7 steps) to 9.4 min (108 atoms, 6 k-points, 8 steps) on 16 vCPUs (AMD EPYC), summing to 31 min.", "r²SCAN single point, 7 runs (cell with vacuum): from 23 s (72 atoms, 2 k-points) to 2.0 min (108 atoms, 6 k-points) on 16 vCPUs (AMD EPYC), summing to 5.7 min.", "r²SCAN single point, 5 runs (36 atoms): from 11 s (3×3×3 k-mesh) to 50 s (9 k-points, cell with vacuum) on 4 vCPUs (AMD EPYC), summing to 2.2 min.", "r²SCAN single point with band energies, 3 runs (cell with vacuum): from 2.5 min (72 atoms, 9 k-points, bands at 16 k-points) to 5.5 min (108 atoms, 6 k-points, bands at 17 k-points) on 16 vCPUs (AMD EPYC), summing to 11 min.", "r²SCAN single point with band energies (36 atoms, 18 k-points, bands at 1 k-point): 15 s on 4 vCPUs (AMD EPYC).", "HSE06 single point with band energies (36 atoms, 18 k-points, bands at 1 k-point): 72 s on 16 vCPUs (AMD EPYC).", "HSE06 single point, 3 runs (cell with vacuum): from 4.7 min (36 atoms, 4 k-points) to 26 min (72 atoms, 4 k-points) on 16 vCPUs (AMD EPYC), summing to 56 min.", "Together these used 34 vCPU-hours.", "These runs were for 3 cuts of its faces together."]}}